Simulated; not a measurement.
{"film": "amorphous In–Ga oxide (In:Ga = 1:5)", "defect": "one added H", "series": "Added H atoms in amorphous In–Ga oxide (In:Ga = 1:5), from site to site", "method": "Plane-wave PAW DFT in our DFT code, at the one k-point (¼, ¼, ¼) and at the film's own fixed lattice. r²SCAN found the structures, with the middle of a smooth cutoff at 330 eV in the searches and then at 540 eV. HSE06, DD-PBE0 and HISS are single points at those structures, at 510 eV. DD-PBE0 has 1/ε∞ = 0.298 of exact exchange, by the film's calculated ε∞, and HISS is a double range-separated hybrid. An even number of electrons was relaxed without spin, and then tested for a lower magnetic state in r²SCAN, but in the hybrids only at saddles with a narrow gap. \"HSE06, relaxed\" is no single point, but has each structure converged again in HSE06. At each charge DFT relaxed starting structures about the site, and for a full shell that stayed there a learned potential proposed more. The lowest form at the site was taken, which needn't be the lowest in the cell. Where hops were searched, it then settled, step by step, into any lower minimum that it reaches with its electrons kept, either over less than 0.2 eV or, if that minimum is no hop away, by a way no higher than its lowest hop. Values are for the settled form unless they say otherwise. H was searched throughout one sphere, of radius 3.5 Å about an O, so its forms lie at different places. At +1 it's a hydroxyl. At −1 it was searched as H⁻ on metal, and separately as a hydroxyl beside two electrons that metals trap within 4.2 Å of the H, and a level takes the lower of those in each method unless it says otherwise. That second search mostly began by drawing two metals together as the O between them made way. It had no learned potential, hops or settling, so how fast its form arises is unknown, and charge 0 wasn't started from it. A hop moves an O or H by over 1.5 Å to another site, or changes what an H is bonded to. It keeps any trapped electrons at every minimum and saddle on its way, and in r²SCAN has a barrier back of at least 0.15 eV. Its barrier is r²SCAN's highest saddle over the start, with no zero-point energy or correction for images. Where it has several, those within 0.1 eV of that one were tested too, and some lower ones, as where its prefactor is large. Its rate adds the waiting time over any of them that lengthens the wait by a quarter or more in some method. An untested one may still be the slowest. A rate is along that one way, and counts no time in any minimum but the start. A hop's end may fall further. A single hop may be undone, so these aren't the activation energies of diffusion. Climbing-image nudged elastic bands (NEBs) ran towards the likeliest neighbouring minima. A saddle was sought at each hump, and any that converged was relaxed down both sides, until saddles, or NEBs with no hump, joined the two ends, or a few rounds had run. The lowest hops found are given, with each sort of end in turn. Rates are from harmonic transition-state theory with quantum modes and no thermal expansion, times Skodje and Truhlar's tunnelling factor for a parabolic barrier. A prefactor is one saddle's rate divided by exp(−barrier/kT), so it includes the zero-point energy, which the barrier leaves out. Every method's rate has r²SCAN's prefactor, in which any other mode within 15 cm⁻¹ of zero counts as 15. The modes are the whole cell's, at the lower cutoff. Structures and charges are r²SCAN's. In, Ga and Zn count as bonded to O within 2.65, 2.35 and 2.5 Å, and to H within 2.45, 2.2 and 2.25. A bond to O is broken or made if it passes that by 0.15 Å on both sides. Coordinates are in Å from the O, the vacant site, the H or the middle of two H.", "film's_making": "The film is modelled by 8 cubic, periodic and stoichiometric cells of 180 atoms, with no surface and no hydrogen of their own. A learned potential cooled each from a melt, at 10 K/ps from 1,900 to 700 K, at no pressure. r²SCAN relaxed the cells to zero pressure, though a cube keeps a shear stress of about 1 GPa, and aged them: it put a vacancy (neutral, and +2) or a proton at each O, or a hydride beside each metal atom, relaxed, undid that and relaxed again, and kept any form that was over 0.04 eV lower with no O–O or metal–metal bond. A wider search can still find lower ones. A sputtered or ALD film isn't made so, and its structure may differ.", "known_errors": "At 34 sites r²SCAN's search was repeated with twice the effort and another seed. Of their 50 lowest barriers, 37 stayed within 0.05 eV. The rest moved by a median of 24%, and three several-fold, mostly as the defect began in another form. At the full cutoff and with opposite finite differences, 12 hops' r²SCAN prefactors moved by 0.08 of a decade (root mean square; 20%), but the harmonic approximation itself wasn't tested. Converged again in cells eight times as large, in r²SCAN at the lower cutoff, 61 barriers moved by 0.10 eV (root mean square; 12% of their mean), and most where the defect rearranges the film widely. Nine more had saddles whose filled level lay over r²SCAN's conduction edge or within 0.3 eV of it, and at least four of those ionised. Even with their electrons kept at the defect, the nine fell by 25% on average (17% in HSE06 at those structures), and two by over 75%. At the same structures, 31 r²SCAN barriers differed in VASP by 0.05 eV (root mean square; 6%). Against the RPA at the same structures, 36 barriers of defects with H were on average 12% lower in r²SCAN, and 7 to 8% in HSE06 and DD-PBE0, while HISS's scattered by 12%. For 24 of bare vacancies, the root mean square difference was 5% in HSE06 and DD-PBE0, 10% in r²SCAN and 14% in HISS. ", "lab_check": "We found no measurement of single hops in a film, or of H⁻'s, so only H⁺'s long-range diffusion was tested. For H⁺ in crystalline In₂O₃, HSE06's diffusivity at 450 °C was 6 times the measured one, within our bar of 30 times, but its activation energy was 44% (0.21 eV) too high, which misses our bar of 25%. In amorphous InGaZnO₄, HSE06's diffusivity (a geometric mean of eight cells) was off from four measured ones by a factor of 12 (from the logarithms' root mean square), within the bar of 30, being about 12 times too low at 100 °C and 19 times too high at 400. Its activation energy was 54% (0.44 eV) over the slope through those four, which misses the bar of 25%, and the other methods' were 46 to 68% over. The search was widened after the first comparison, in which HSE06 had a factor of 14 and 61%. The four are from one study, by way of a later paper's figure, of films rich in H whose ratio we took to be 1:1:1, and don't lie on one line: deuterium's slope up to 200 °C is 0.89 eV, and H's from 300 °C is 1.29. In crystalline ZnO, where we set no bar as measured slopes disagree, HSE06's diffusivity at 300 °C was about 85 times two measured ones, which traps may lower. Models of films' anneals and transistors' drift that were built on like calculations have missed their tests against measurements.", "cell": {"atoms": "In12 Ga60 O108", "side_Å": 12.98, "film's_density_g/cm³": 5.5}, "site": "cell 2, site 125, an O that was chosen at random, apart from its cell's others", "charges": [{"charge": "+1", "start": {"hydrogen_is": "a hydroxyl", "hydrogen": [{"nearest_O_Å": 0.973, "next_O_Å": 2.0, "between_those_O_Å": 2.74, "nearest_O's_metals": "Ga at 1.88 Å (4 O), In at 2.14 Å (6 O)", "Bader_charge_e": 0.62}]}, "search": "17 relaxations at neighbouring places, 29 NEBs and 32 saddles", "hops": [{"hop": "the proton moves to another O", "saddles_on_the_way": 1, "H_moves_Å": [2.74], "film's_change": {"furthest_move": "Ga by 0.78 Å", "move_over_0.5_Å": "1 Ga and 1 O", "bonds_broken": "2 Ga–O", "bonds_made": "2 Ga–O"}, "saddle": {"its_unstable_mode_moves_most": "H", "hydrogen": [{"nearest_O_Å": 1.16, "next_O_Å": 1.32, "between_those_O_Å": 2.45, "nearest_O's_metals": "Ga at 1.89 Å (5 O), Ga at 1.92 Å (4 O)", "Bader_charge_e": 0.63}], "atoms_within_3.5_Å_of_the_moving_H_xyz": "H 0.00 0.00 0.00; O 0.81 0.61 0.56; O -0.68 -0.99 -0.56; Ga 0.72 -2.14 -0.30; Ga 0.96 -0.35 2.22; Ga 1.31 2.29 -0.15; O 1.23 -2.02 1.51; O 1.89 -1.60 -1.57; O -2.58 1.44 -0.08; O -0.72 -0.32 3.01; In -2.55 -1.83 -0.11; Ga 3.12 -0.35 -1.01; O -0.18 3.38 0.43; O 2.97 1.43 -1.02", "imaginary_wavenumber_cm⁻¹": 663}, "end": {"hydrogen_is": "a hydroxyl", "hydrogen": [{"nearest_O_Å": 0.976, "next_O_Å": 2.17, "between_those_O_Å": 3.12, "nearest_O's_metals": "Ga at 1.94 Å (5 O), Ga at 1.98 Å (4 O)", "Bader_charge_e": 0.6}]}, "end_over_the_start_eV": {"r²SCAN": 0.07, "HSE06": 0.09, "DD-PBE0": 0.1, "HISS": 0.12, "HSE06, relaxed": 0.08}, "barrier_eV": {"r²SCAN": 0.7, "HSE06": 0.69, "DD-PBE0": 0.72, "HISS": 0.75, "HSE06, relaxed": 0.69}, "barrier's_range_across_methods": {"eV": 0.06, "percent_of_their_mean": 9}, "zero-point_change_eV": -0.11, "rates": {"100 °C": {"prefactor_THz": 320.0, "log10_of_the_rate_per_second": {"r²SCAN": 5.1, "HSE06": 5.2, "DD-PBE0": 4.8, "HISS": 4.3, "HSE06, relaxed": 5.1}, "range_in_decades": 0.8, "H's_rate_over_D's": 3.8}, "250 °C": {"prefactor_THz": 110.0, "log10_of_the_rate_per_second": {"r²SCAN": 7.3, "HSE06": 7.4, "DD-PBE0": 7.1, "HISS": 6.8, "HSE06, relaxed": 7.3}, "range_in_decades": 0.6, "H's_rate_over_D's": 2.7}, "400 °C": {"prefactor_THz": 60.0, "log10_of_the_rate_per_second": {"r²SCAN": 8.6, "HSE06": 8.6, "DD-PBE0": 8.4, "HISS": 8.1, "HSE06, relaxed": 8.6}, "range_in_decades": 0.5, "H's_rate_over_D's": 2.2}}}, {"hop": "the proton moves to another O", "saddles_on_the_way": 2, "at_the_highest": "H turns on its O", "H_moves_Å": [3.04], "film's_change": {"furthest_move": "Ga by 0.68 Å", "move_over_0.5_Å": "1 Ga and 1 O", "bonds_broken": "1 Ga–O", "bonds_made": "1 In–O and 2 Ga–O"}, "saddle": {"its_unstable_mode_moves_most": "H", "hydrogen": [{"nearest_O_Å": 0.964, "next_O_Å": 2.43, "between_those_O_Å": 2.87, "nearest_O's_metals": "Ga at 1.89 Å (4 O), In at 2.15 Å (6 O)", "Bader_charge_e": 0.54}], "atoms_within_3.5_Å_of_the_moving_H_xyz": "H 0.00 0.00 0.00; O 0.07 0.70 0.66; Ga 1.73 0.27 1.47; Ga -1.57 0.67 -1.68; O -2.37 -0.36 -0.41; In -1.83 0.52 1.64; O -0.25 -0.29 -2.51; Ga 1.13 -1.36 -1.90; O -1.09 -2.44 1.08; O 2.76 0.95 0.18; O 1.79 -1.54 1.80; O 1.32 -2.61 -0.56; O -1.10 2.43 -1.40; Ga -2.22 -2.23 -0.35; O -0.57 -0.36 3.13; Ga 0.64 -2.92 1.32; O 2.62 -0.33 -2.23", "imaginary_wavenumber_cm⁻¹": 334}, "end": {"hydrogen_is": "a hydroxyl", "hydrogen": [{"nearest_O_Å": 0.994, "next_O_Å": 1.74, "between_those_O_Å": 2.73, "nearest_O's_metals": "Ga at 1.94 Å (5 O), Ga at 1.95 Å (4 O)", "Bader_charge_e": 0.59}]}, "end_over_the_start_eV": {"r²SCAN": 0.35, "HSE06": 0.31, "DD-PBE0": 0.3, "HISS": 0.27, "HSE06, relaxed": 0.3}, "barrier_eV": {"r²SCAN": 0.77, "HSE06": 0.77, "DD-PBE0": 0.76, "HISS": 0.77, "HSE06, relaxed": 0.77}, "barrier's_range_across_methods": {"eV": 0.01, "percent_of_their_mean": 1}, "zero-point_change_eV": -0.01, "rates": {"100 °C": {"prefactor_THz": 8.0, "log10_of_the_rate_per_second": {"r²SCAN": 2.6, "HSE06": 2.6, "DD-PBE0": 2.6, "HISS": 2.5, "HSE06, relaxed": 2.5}, "range_in_decades": 0.1, "H's_rate_over_D's": 1.3}, "250 °C": {"prefactor_THz": 8.3, "log10_of_the_rate_per_second": {"r²SCAN": 5.5, "HSE06": 5.5, "DD-PBE0": 5.6, "HISS": 5.5, "HSE06, relaxed": 5.5}, "range_in_decades": 0.1, "H's_rate_over_D's": 1.3}, "400 °C": {"prefactor_THz": 8.5, "log10_of_the_rate_per_second": {"r²SCAN": 7.2, "HSE06": 7.2, "DD-PBE0": 7.2, "HISS": 7.2, "HSE06, relaxed": 7.2}, "range_in_decades": 0.1, "H's_rate_over_D's": 1.3}}}, {"hop": "the proton moves to another O", "saddles_on_the_way": 1, "H_moves_Å": [1.85], "film's_change": {"furthest_move": "Ga by 0.65 Å", "move_over_0.5_Å": "1 Ga", "bonds_broken": "1 Ga–O", "bonds_made": "2 Ga–O"}, "saddle": {"its_unstable_mode_moves_most": "H", "hydrogen": [{"nearest_O_Å": 1.21, "next_O_Å": 1.31, "between_those_O_Å": 2.35, "nearest_O's_metals": "Ga at 1.89 Å (4 O), Ga at 1.91 Å (5 O), Ga at 2.18 Å (5 O)", "Bader_charge_e": 0.61}], "atoms_within_3.5_Å_of_the_moving_H_xyz": "H 0.00 0.00 0.00; O 1.18 -0.16 0.20; O -1.12 -0.52 0.45; Ga 0.27 -1.09 1.55; Ga 2.45 1.04 0.97; O 1.26 -1.54 -2.16; O -2.34 1.28 -1.35; O 1.03 1.80 2.30; Ga 2.71 -1.14 -1.00; Ga -0.25 -2.55 -1.81; Ga -2.73 -0.51 -1.52; O -1.56 -1.46 -2.55; In -2.98 -0.67 1.58; O 0.53 -2.86 1.86; O 0.80 -0.79 3.28", "imaginary_wavenumber_cm⁻¹": 1368}, "end": {"hydrogen_is": "a hydroxyl", "hydrogen": [{"nearest_O_Å": 0.969, "next_O_Å": 2.43, "between_those_O_Å": 2.69, "nearest_O's_metals": "Ga at 1.90 Å (4 O), Ga at 1.94 Å (5 O), Ga at 2.30 Å (5 O)", "Bader_charge_e": 0.61}]}, "end_over_the_start_eV": {"r²SCAN": 0.52, "HSE06": 0.57, "DD-PBE0": 0.6, "HISS": 0.65, "HSE06, relaxed": 0.57}, "barrier_eV": {"r²SCAN": 1.23, "HSE06": 1.32, "DD-PBE0": 1.38, "HISS": 1.53, "HSE06, relaxed": 1.32}, "barrier's_range_across_methods": {"eV": 0.3, "percent_of_their_mean": 22}, "zero-point_change_eV": -0.16, "rates": {"100 °C": {"prefactor_THz": 4500.0, "log10_of_the_rate_per_second": {"r²SCAN": -1.0, "HSE06": -2.1, "DD-PBE0": -3.0, "HISS": -5.0, "HSE06, relaxed": -2.1}, "range_in_decades": 4.0, "H's_rate_over_D's": 9.0}, "250 °C": {"prefactor_THz": 550.0, "log10_of_the_rate_per_second": {"r²SCAN": 2.9, "HSE06": 2.1, "DD-PBE0": 1.4, "HISS": 0.0, "HSE06, relaxed": 2.0}, "range_in_decades": 2.9, "H's_rate_over_D's": 3.7}, "400 °C": {"prefactor_THz": 220.0, "log10_of_the_rate_per_second": {"r²SCAN": 5.1, "HSE06": 4.5, "DD-PBE0": 4.0, "HISS": 2.9, "HSE06, relaxed": 4.5}, "range_in_decades": 2.2, "H's_rate_over_D's": 2.7}}}]}, {"charge": "−1", "start": {"hydrogen_is": "H on metal", "hydrogen": [{"nearest_O_Å": 2.428, "its_metals": "Ga at 1.74 Å (4 O), In at 1.95 Å (5 O)", "Bader_charge_e": -0.46}]}, "search": "22 relaxations at neighbouring places, 18 NEBs and 22 saddles", "hops": [{"hop": "from H on metal to a hydroxyl", "saddles_on_the_way": 1, "H_moves_Å": [1.84], "film's_change": {"furthest_move": "In by 1.08 Å", "move_over_0.5_Å": "1 In and 1 O", "bonds_broken": "2 In–O and 2 Ga–O"}, "saddle": {"its_unstable_mode_moves_most": "H", "hydrogen": [{"nearest_O_Å": 1.463, "its_metals": "In at 1.93 Å (3 O)", "Bader_charge_e": 0.02}], "atoms_within_3.5_Å_of_the_moving_H_xyz": "H 0.00 0.00 0.00; O 1.14 0.75 0.53; In -1.71 -0.90 0.11; Ga 0.76 -2.13 -0.57; Ga 1.15 -0.22 2.14; O 1.23 -1.86 1.31; Ga 1.49 2.43 -0.19; O 2.01 -1.35 -1.61; O -2.52 1.65 -0.08; O -0.54 -0.18 2.98; O -0.53 -2.46 -1.99; O -1.40 -2.71 1.16; Ga 3.26 -0.17 -1.01", "imaginary_wavenumber_cm⁻¹": 972}, "end": {"hydrogen_is": "a hydroxyl", "hydrogen": [{"nearest_O_Å": 0.985, "next_O_Å": 2.7, "between_those_O_Å": 2.8, "nearest_O's_metals": "Ga at 1.93 Å (5 O), Ga at 1.98 Å (4 O)", "Bader_charge_e": 0.53}], "trapped_electrons": {"of_the_highest_filled_level": "In with 3 O has 25% (and gains 0.88 e), Ga with 4 O has 9% (and gains 0.26 e)", "closest_of_those_metals": "In–Ga at 2.68 Å, against 3.39 in the perfect film"}}, "end_over_the_start_eV": {"r²SCAN": 0.22, "HSE06": 0.08, "DD-PBE0": 0.1, "HISS": 0.14, "HSE06, relaxed": 0.08}, "barrier_eV": {"r²SCAN": 0.92, "HSE06": 0.9, "DD-PBE0": 0.96, "HISS": 1.06, "HSE06, relaxed": 0.9}, "barrier's_range_across_methods": {"eV": 0.15, "percent_of_their_mean": 16}, "zero-point_change_eV": -0.08, "rates": {"100 °C": {"prefactor_THz": 340.0, "log10_of_the_rate_per_second": {"r²SCAN": 2.2, "HSE06": 2.3, "DD-PBE0": 1.6, "HISS": 0.3, "HSE06, relaxed": 2.4}, "range_in_decades": 2.1, "H's_rate_over_D's": 2.7}, "250 °C": {"prefactor_THz": 160.0, "log10_of_the_rate_per_second": {"r²SCAN": 5.4, "HSE06": 5.5, "DD-PBE0": 4.9, "HISS": 4.0, "HSE06, relaxed": 5.5}, "range_in_decades": 1.5, "H's_rate_over_D's": 1.9}, "400 °C": {"prefactor_THz": 110.0, "log10_of_the_rate_per_second": {"r²SCAN": 7.2, "HSE06": 7.3, "DD-PBE0": 6.9, "HISS": 6.2, "HSE06, relaxed": 7.3}, "range_in_decades": 1.2, "H's_rate_over_D's": 1.7}}}, {"hop": "H moves among the metals", "saddles_on_the_way": 1, "H_moves_Å": [2.35], "film's_change": {"furthest_move": "O by 1.27 Å", "move_over_0.5_Å": "2 O, 1 In and 1 Ga", "bonds_broken": "1 In–O and 2 Ga–O", "bonds_made": "2 In–O and 1 Ga–O"}, "saddle": {"its_unstable_mode_moves_most": "H", "hydrogen": [{"nearest_O_Å": 2.487, "its_metals": "Ga at 1.89 Å (4 O)", "Bader_charge_e": -0.51}], "atoms_within_3.5_Å_of_the_moving_H_xyz": "H 0.00 0.00 0.00; Ga 0.24 -1.88 -0.07; Ga 0.93 2.04 0.15; O 1.64 1.02 1.56; O 1.62 -1.63 -1.25; O 0.81 -1.89 1.75; O -1.37 -2.12 -0.99; Ga 0.78 -0.28 2.58; Ga 2.90 -0.47 -0.64; O 2.74 1.32 -0.75; O 0.72 2.56 -1.72; O -2.86 1.35 0.27; O -0.51 3.15 0.77; O -0.98 -0.29 3.30", "imaginary_wavenumber_cm⁻¹": 257}, "end": {"hydrogen_is": "H on metal", "hydrogen": [{"nearest_O_Å": 2.587, "its_metals": "Ga at 1.58 Å (5 O)", "Bader_charge_e": -0.42}]}, "end_over_the_start_eV": {"r²SCAN": 0.75, "HSE06": 0.64, "DD-PBE0": 0.57, "HISS": 0.38, "HSE06, relaxed": 0.61}, "barrier_eV": {"r²SCAN": 1.4, "HSE06": 1.3, "DD-PBE0": 1.25, "HISS": 1.13, "HSE06, relaxed": 1.28}, "barrier's_range_across_methods": {"eV": 0.26, "percent_of_their_mean": 21}, "zero-point_change_eV": -0.01, "rates": {"100 °C": {"prefactor_THz": 35.0, "log10_of_the_rate_per_second": {"r²SCAN": -5.3, "HSE06": -4.0, "DD-PBE0": -3.3, "HISS": -1.8, "HSE06, relaxed": -3.8}, "range_in_decades": 3.5, "H's_rate_over_D's": 1.6}, "250 °C": {"prefactor_THz": 35.0, "log10_of_the_rate_per_second": {"r²SCAN": 0.1, "HSE06": 1.1, "DD-PBE0": 1.5, "HISS": 2.6, "HSE06, relaxed": 1.2}, "range_in_decades": 2.5, "H's_rate_over_D's": 1.4}, "400 °C": {"prefactor_THz": 35.0, "log10_of_the_rate_per_second": {"r²SCAN": 3.1, "HSE06": 3.8, "DD-PBE0": 4.2, "HISS": 5.0, "HSE06, relaxed": 3.9}, "range_in_decades": 2.0, "H's_rate_over_D's": 1.3}}}]}], "note_on_the_runs": "A run of rough relaxations has up to four, with the time of all and the steps of the longest.", "run_times": ["rough r²SCAN relaxations of a search, in our DFT code, 11 runs (181 atoms): 188 to 1,504 s each on 4 vCPUs (AMD EPYC, Intel Xeon).", "rough r²SCAN bands, with their saddles and descents, in our DFT code, 22 runs (181 atoms): 222 to 2,724 s each on 8 vCPUs (AMD EPYC, Intel Xeon).", "rough r²SCAN bands, with their saddles and descents, in our DFT code, 25 runs (181 atoms): 350 to 12,047 s each on 4 vCPUs (AMD EPYC, Intel Xeon).", "r²SCAN saddle search and single point, in our DFT code, 5 runs (181 atoms): 260 to 1,022 s each on 8 vCPUs (AMD EPYC, Intel Xeon).", "single points in HSE06, DD-PBE0, HISS, with the search for lower states, in our DFT code, 10 runs (181 atoms): 39 to 65 s each on one H100.", "HSE06 saddle search and single point, in our DFT code, 5 runs (181 atoms): 26 to 42 s each on one H100.", "r²SCAN relaxation and single point, in our DFT code, 5 runs (181 atoms): 248 to 566 s each on 8 vCPUs (AMD EPYC, Intel Xeon).", "HSE06 relaxation and single point, in our DFT code, 5 runs (181 atoms): 24 to 37 s each on one H100.", "the whole cell's rough r²SCAN force constants, by finite differences, in our DFT code, 7 runs (181 atoms): 3,726 to 10,932 s each on 16 vCPUs (AMD EPYC, Intel Xeon)."]}